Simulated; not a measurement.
{"property": "core-level binding energies and their shifts (XPS)", "surface": "α-cristobalite SiO₂(101) with 4.9 single silanols per nm²", "species": "What this step leaves on the surface.", "step": "First ligand exchange, on α-cristobalite SiO₂(101) with 4.9 single silanols per nm²: WCl₅ binds at O–H and loses Cl as HCl", "equation": "O–H* + WCl₅ → O–WCl₄* + HCl", "notation": "A star marks what is bound to the surface.", "molecules": ["WCl₅, tungsten pentachloride", "HCl, hydrogen chloride"], "structure_from": "r²SCAN+rVV10 in our DFT code relaxed it, after a search with a learned potential. Nothing here shows that the step occurs, and the product may have lower forms.", "series": ["Core levels after a step on several surfaces: WCl₅ binds at X–H and loses Cl as HCl, changing the surface", "Core levels after a step on α-cristobalite SiO₂(101) with 4.9 single silanols per nm²: MCl₅ binds at O–H and loses Cl as HCl, changing the central atom M", "Core levels after a step on α-cristobalite SiO₂(101) with 4.9 single silanols per nm²: a precursor of W binds at O–H and loses Cl as HCl, changing the rest of the precursor"], "slab": "The slab was cut from the bulk crystal, with two sheets of tetrahedra. Its lowest layers are held at the bulk's places, and their cut bonds are capped with H. Its top was annealed with the learned potential PET-MAD-S 1.6, and r²SCAN+rVV10 then chose among several forms. Here its cell has 64 O, 32 Si, 15 H, W and 4 Cl in all, on 1.63 nm², which makes 0.61 of the added species per nm².", "definition": "A binding energy is the energy that takes one electron out of that atom's core shell, with the other electrons relaxed and the nuclei held, as in the main line of an X-ray photoelectron spectrum (XPS). It counts from the clean face's vacuum level, with the substrate's own lines held where they are on the clean face, as spectra are aligned in practice. A measured spectrum counts from the sample's Fermi level, and so lies several eV lower, so it's the distances between the lines here, the substrate's included, that compare with one. A shift is this line less the other, so that a positive one is a higher binding energy. Its initial-state part is the change in the depth of the shell's Kohn–Sham level without a hole, and its final-state part is the rest, which is negative where the hole is better screened. Satellites, multiplets and vibrations are left out.", "method": "Plane-wave PAW DFT in VASP 6.6.1, in r²SCAN, HSE06 and PBEsol, all on that one structure, with a cutoff of 450 eV, real-space projectors, Gaussian smearing of 0.05 eV, the Γ point, and the Coulomb kernel cut off across the vacuum. The PAW files are O, Si_GW, H, W_sv_GW and Cl_GW. Each energy is the difference of two self-consistent total energies, with and without the hole (ΔSCF). The hole is spherical and has no spin, and the rest of the core is frozen. The runs are spin-polarised, with the total moment held at 1 μB. The electron leaves the slab. Our own classical correction turns the thin slab, with a hole in every cell, into a thick solid with one hole. It treats the hole as a charge in a layered dielectric (after Komsa and Pasquarello, Phys. Rev. Lett. 110, 095505, 2013), whose permittivity is the slab's own answer to a field in r²SCAN. With a hole the bands' fillings are held, with few or no empty bands, so VASP's warnings of too few bands and of their order are expected. The energy is minimised until a step gains under 3 meV, or for at most 21 steps (twice, if those still gain over 30), in PBEsol from the ground state's orbitals, and then in each other functional from the last one's. That aims at the state which grows out of the ground state, though where the hole pulls an empty level down, electrons can drift into it. Charges are Bader's, from critic2, and count the hole's own. They're only a rough guide to a shift, since a hole makes its atom's basin swell, and the border between two atoms of one element moves easily. So a species' gain of Bader electrons overstates what the hole draws from the slab, most of all where its atom is bonded to the surface. A bond here is a distance within about 0.4 Å of the sum of two covalent radii.", "scale": "The calculation gives only differences, so each functional is made to match one measured line of each element, which no shift depends on: W 4f7/2 at 31.4 eV from the Fermi level in tungsten (as given by the X-Ray Data Booklet), with HSE06 made to match r²SCAN on a smaller cell of it; Cl 2p3/2 at 207.39 eV in HCl gas (as given by Beach, 1985); O 1s at 539.9 eV in H2O gas (as given by Ozaki et al., 2016); Si 2p3/2 at 107.1 eV in SiH4 gas (our estimate from the 107.3 eV that Ozaki et al., 2016 give for Si 2p, which we take for the doublet's centre).", "known_errors": "Our lab check was on OH, water and small molecules on oxides, half of them on TiO₂. r²SCAN missed 14 measured shifts between two lines of one element in one sample by 0.30 eV on average, or 11% of their mean size (HSE06 by 0.31 eV and PBEsol by 0.29 eV), and by 1.1 at most, and had the right sign in 14 of the 14 of 0.2 eV or more. It missed 4 distances between lines of unlike elements by 0.34 eV on average, or 0.16% (HSE06 by 0.26 eV and PBEsol by 0.53 eV), and by 0.5 at most. That met our own marks. It had no case like this one, with such a species on this sort of substrate, so these values' errors may be larger. A transition metal's own line in a compound is less sure: r²SCAN missed 6 measured shifts of Ti, Cr, Fe and Co between gases by 0.45 eV on average, or 18% (HSE06 by 0.30 eV). The scale of W is set in a metallic crystal, and carries over to other materials less well. On such scales r²SCAN's binding energies of gases were off from measurements by -0.1 to +0.1 eV for Sn, -1.2 to -0.3 eV for Ti, -1.1 to -0.3 eV for Cr, +0.3 to +0.4 eV for Fe and +0.2 to +0.9 eV for Co (at most 0.3%), and no other element was tested. A distance between such a line and another element's has that error too, and shifts between like compounds should be surer. On the molecules by which we chose the PAW files, r²SCAN's shifts differed on average from those of all-electron PySCF, whose whole core relaxes, by 0.07 eV for W (1%; 4 molecules; 0.03 eV in the final-state part alone), 0.09 eV for Cl (3%; 7 molecules; 0.03 eV in the final-state part alone), 0.03 eV for O (2%; 8 molecules; 0.05 eV in the final-state part alone) and 0.18 eV for Si (7%; 6 molecules; 0.11 eV in the final-state part alone). In tests on a few insulators and semiconductors, a line moved by 0.03 eV on average and 0.16 at most with the holes twice as far apart, at the same coverage (21 holes, in PBEsol); by 0.03 eV on average and 0.10 at most with a thicker slab (9 holes, in PBEsol); by 0.01 eV on average and 0.08 at most with a finer k-mesh (15 holes, in PBEsol); by 0.03 eV on average and 0.13 at most with a cutoff of 600 eV and exact projectors (9 holes, in r²SCAN). Between our thin slabs of one compound, the distance of the substrate's own lines from each other varies by up to about 0.4 eV (0.7 in SrTiO₃). No shift of a surface species from a free molecule was checked against measurements, and such a one also has the error of the face's vacuum level. The lines are for this coverage, and include the field of the species in the other cells. In three PBEsol tests outside metals, a quarter of the coverage moved a line by 0.14 to 0.37 eV, or 14 to 27% of the species' change to the vacuum level. A line also depends on its structure: bonds 0.02 Å shorter moved one molecule's Hf 4f by 0.22 eV.", "substrate": {"about": "Its own lines are of a hole on one atom near the clean slab's middle, which is only 4 Å under its outermost atoms, moved by their initial-state shifts to the mean of that element's atoms there.", "binding_energy_eV": {"Si 2p3/2": {"r²SCAN": 108.64, "HSE06": 108.69, "PBEsol": 108.4}, "O 1s": {"r²SCAN": 537.97, "HSE06": 537.95, "PBEsol": 537.94}}, "electronic_permittivity_in_the_slab's_middle_in_r²SCAN": 2.2, "change_of_the_vacuum_level_from_the_clean_face's_in_r²SCAN_eV": 0.07}, "lines": [{"line": "W 4f7/2", "atom": "W1", "which_is": "W in Cl4W, bonded to 4 Cl, and to O of the surface", "atoms_like_it_with_itself": 1, "bond_lengths_ang": {"Cl": [2.25, 2.25, 2.29, 2.39], "surface O": [1.8]}, "height_over_the_clean_face's_outermost_heavy_atom_ang": 1.4, "doubt": "The atom has a moment, so its measured line is split by the hole's spin, and this is only about the mean of those parts.", "binding_energy_eV": {"r²SCAN": 41.54, "HSE06": 41.84, "PBEsol": 41.04}, "shifts": [{"from": "free WF6's W bonded to 6 F", "eV": {"r²SCAN": -4.33, "HSE06": -4.6, "PBEsol": -4.14}, "initial-state_part_in_r²SCAN_eV": -2.52, "final-state_part_in_r²SCAN_eV": -1.81}], "in_r²SCAN": {"bader_charge_without_and_with_the_hole_e": [2.35, 2.12], "species'_gain_of_bader_electrons_with_the_hole": 0.32, "moment_without_and_with_the_hole_muB": [0.79, 0.74], "correction_for_the_hole's_images_already_included_eV": 2.19}}, {"line": "Cl 2p3/2", "atom": "Cl2", "which_is": "Cl in Cl4W, bonded to W", "atoms_like_it_with_itself": 2, "bond_lengths_ang": {"W": [2.29]}, "height_over_the_clean_face's_outermost_heavy_atom_ang": 1.2, "binding_energy_eV": {"r²SCAN": 204.9, "HSE06": 204.94, "PBEsol": 204.89}, "shifts": [{"from": "free HCl's Cl bonded to H", "eV": {"r²SCAN": -2.49, "HSE06": -2.45, "PBEsol": -2.5}, "initial-state_part_in_r²SCAN_eV": 0.05, "final-state_part_in_r²SCAN_eV": -2.54}], "in_r²SCAN": {"bader_charge_without_and_with_the_hole_e": [-0.46, 0.11], "species'_gain_of_bader_electrons_with_the_hole": 0.14, "correction_for_the_hole's_images_already_included_eV": 2.19}}, {"line": "Cl 2p3/2", "atom": "Cl3", "which_is": "Cl in Cl4W, bonded to W", "atoms_like_it_with_itself": 2, "bond_lengths_ang": {"W": [2.25]}, "height_over_the_clean_face's_outermost_heavy_atom_ang": 2.4, "doubt": "Its energy was slow to settle, probably as electrons drifted into a level that the hole pulls down. So every functional's value may include some or all of that transfer, and a measured line may be split, or lie higher. ", "binding_energy_eV": {"r²SCAN": 205.63, "HSE06": 205.69, "PBEsol": 205.59}, "shifts": [{"from": "free HCl's Cl bonded to H", "eV": {"r²SCAN": -1.76, "HSE06": -1.7, "PBEsol": -1.8}, "initial-state_part_in_r²SCAN_eV": 0.67, "final-state_part_in_r²SCAN_eV": -2.43}], "in_r²SCAN": {"bader_charge_without_and_with_the_hole_e": [-0.44, 0.13], "species'_gain_of_bader_electrons_with_the_hole": 0.17, "correction_for_the_hole's_images_already_included_eV": 2.25}}, {"line": "O 1s", "atom": "O4", "which_is": "surface O bonded to Si, and to W of the species", "atoms_like_it_with_itself": 1, "bond_lengths_ang": {"Si": [1.67], "species W": [1.8]}, "height_over_the_clean_face's_outermost_heavy_atom_ang": -0.4, "binding_energy_eV": {"r²SCAN": 538.72, "HSE06": 538.73, "PBEsol": 538.69}, "shifts": [{"from": "the substrate's own line", "eV": {"r²SCAN": 0.74, "HSE06": 0.78, "PBEsol": 0.75}, "initial-state_part_in_r²SCAN_eV": 1.85, "final-state_part_in_r²SCAN_eV": -1.11}], "in_r²SCAN": {"bader_charge_without_and_with_the_hole_e": [-1.25, -0.78], "correction_for_the_hole's_images_already_included_eV": 2.13}}], "agreement_of_the_functionals": {"shifts_whose_sign_they_agree_on": 4, "shifts_whose_sign_they_disagree_on": 0, "their_mean_span": "0.16 eV, or 7% of the shifts' mean size"}, "clean_face's_top_atoms'_binding_energies_in_r²SCAN_eV": ["O bonded to H and Si, 0.3 Å deep: 538.52", "O bonded to 2 Si, 1.3 Å deep: 538.13", "O bonded to 2 Si, 1.9 Å deep: 538.04", "O bonded to 2 Si, 2.9 Å deep: 537.98"], "structure": {"about": "In Å, with z along the outward normal. The atoms with lines are numbered, and the rest of the species and the slab's nearest atoms follow.", "cell_ang": [[12.857, 0.0, 0.0], [-2.052, 12.692, 0.0], [0.0, 0.0, 21.0]], "atoms": ["W1 0.00 0.00 0.00", "Cl2 -1.54 -1.68 -0.22", "Cl3 -1.54 1.29 1.01", "O4 0.24 0.15 -1.78", "Cl 1.32 -1.36 1.20", "Cl 1.59 1.73 0.42", "Si 0.14 -0.51 -3.32", "H 0.50 3.32 -0.79", "H 3.42 0.77 -0.68", "O 0.74 0.62 -4.28", "O 1.00 -1.85 -3.29", "O -1.39 -0.87 -3.62", "O -0.15 3.79 -1.34", "O 3.84 0.34 -1.44", "H -2.40 3.38 -1.38", "Si 1.52 2.05 -4.26", "O 2.69 2.03 -3.15", "O -2.67 1.35 -3.31", "O -3.87 -0.96 -2.74"]}, "run_times": ["the ground state of a slab in VASP, in PBEsol and then r²SCAN and then HSE06, with its answer to a field (116 atoms): 3,107 s on 16 vCPUs (AMD EPYC).", "a core hole of a slab in VASP, in PBEsol and then r²SCAN and then HSE06, 4 runs (116 atoms): 1,349 to 2,240 s each on 16 vCPUs (AMD EPYC, Intel Xeon)."]}